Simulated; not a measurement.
{"formula": "CaAgScSe3", "space_group": "P2_1/m", "property": "orbital make-up of the electronic states", "method": {"name": "r²SCAN, with Löwdin's projections of the states", "program": "our DFT code", "known_error": "In our tests on 61 crystals, our DFT code and VASP agreed within 0.05 eV on a centre and 1 point on a share nine times in ten, but another choice of orbitals often changes a share by 10 to 60% of itself, and typically moves a centre by 0.1 eV, or by 0.3 for an early metal's d and 0.7 for a metal's p."}, "notes": ["Our DFT code projects the states on free atoms' orbitals, made orthogonal by Löwdin's method, and our own script averages over energy, so counts and shares are approximate.", "A shell's centre is the mean energy of the middle 80% of its filled states, over all its element's atoms, and its marks are the means around their 10% and 90% points. Its count includes its share of the bonds, so a formally empty shell has one too.", "Energies are from the valence-band top, and states are counted down to −12 eV, or −17 for Sc 3d and Se 4p. A shell may have gaps between its marks, so its centre is a mean and needn't be a level. Weight in a distant band can pull a mark far out, and the centre too.", "The shares of the highest filled and the lowest empty state are means over any states that are degenerate with them. Those within 0.3 eV can differ, since a flatter band nearby can outweigh that state.", "The rest of the states lies in shells that aren't named, such as most elements' outer s, or in no orbital, as between the atoms. Most metals' empty p shells aren't projected on, so their neighbours' counts and shares take in part of that weight.", "The empty d shell of Ca is projected on for the shares, and not for the counts.", "The d shells of Ca and Sc are wide enough to take in part of the neighbours' states, so their weight in the filled states can be too high.", "These states are calculated without spin–orbit coupling, which would split Se 4p.", "The remaining notes are on the crystal's structure and ground state.", "r²SCAN puts Cu's and Ag's filled d levels too high, so such a compound's gap is typically 0.6 to 1.1 eV too narrow, and can close."], "structure": {"cell": {"a": 7.721, "b": 3.967, "c": 9.338, "beta": 105.1}, "sites": [["Ag", "2e", 0.0975, 0.25, 0.0887], ["Ca", "2e", 0.2277, 0.25, 0.7718], ["Sc", "2e", 0.6819, 0.25, 0.6636], ["Se", "2e", 0.0803, 0.25, 0.3604], ["Se", "2e", 0.5696, 0.25, 0.3603], ["Se", "2e", 0.7033, 0.25, 0.9683]], "relaxed_in": "r²SCAN", "starting_structure": "a calculated one from the Open Quantum Materials Database"}, "values": {"filled_shells": {"Ag 4d": {"electrons_per_atom": 9.8, "centre_eV": -4.46, "lower_mark_eV": -5.4, "upper_mark_eV": -2.4}, "Sc 3d": {"electrons_per_atom": 1.6, "centre_eV": null, "lower_mark_eV": null, "upper_mark_eV": -1.4}, "Se 4p": {"electrons_per_atom": 5.0, "centre_eV": -2.72, "lower_mark_eV": -4.7, "upper_mark_eV": -1.1}}, "shares_within_0.3_eV_of_the_valence_band_top_percent": {"Se 4p": 75, "Ag 4d": 17, "Sc 3d": 4, "Ca 3d": 3, "the rest": 2}, "shares_within_0.3_eV_of_the_conduction_band_bottom_percent": {"Sc 3d": 66, "Ca 3d": 16, "Se 4p": 7, "Ag 4d": 1, "the rest": 10}, "shares_of_the_highest_filled_state_percent": {"Se 4p": 79, "Ag 4d": 16, "Sc 3d": 2, "Ca 3d": 2, "the rest": 1}, "shares_of_the_lowest_empty_state_percent": {"Sc 3d": 64, "Ca 3d": 19, "Se 4p": 5, "the rest": 11}}, "ground_state": {"method": "r²SCAN", "program": "our DFT code", "energy_above_hull_meV_per_atom": 50, "magnetic_order": "none"}, "notes_on_the_results": {"notes": ["Part of Sc 3d lies far down, among the s bands, which pull its lower mark down to −8.5 eV, and can pull its centre too, which comes out at −2.84 eV, so neither is given as a value."]}, "run_times": {"this_property": ["Our DFT code, r²SCAN single point with density of states, 2 runs (12 atoms, 128 k-points, 672-point k-mesh for the density of states): 36 to 37 s each on 16 vCPUs (AMD EPYC).", "Of these, the runs added for the analysis of the shells (methods run: r²SCAN) used 9.6 vCPU-minutes.", "Of these, the runs added for the analysis of the band edges (methods run: r²SCAN) used 9.9 vCPU-minutes.", "A calculation may also rest on runs that weren't added for it."]}}